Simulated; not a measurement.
{"formula": "LiCa2PuTe4", "space_group": "P2/m", "property": "magnetic ground state among collinear orders", "method": {"name": "r²SCAN+rVV10", "program": "dft", "known_error": "On compounds of Ce, Yb and the actinides in our tests, it told rightly whether a magnet has a net moment or is an antiferromagnet in 29 of 41, and gave moments to 30 of 43 that have no magnetic order."}, "notes": ["The moments are spins alone, and a site's is that within a sphere whose radius is about 0.4 of its atom's shortest bond.", "A label such as Te2 counts that element's sites, in the structure's order.", "The values with spin–orbit coupling rest on a further run, with no atom moved and the spins started along c. All the others leave it out. A small change in an actinide's spin doesn't show that the coupling matters little.", "A partly filled 5f shell has several states in r²SCAN, and a calculation can end in one that is up to 0.1 eV per atom above the lowest, with another gap and another ranking of the magnetic orders.", "The moments on plutonium are the spins alone, without the orbital moment, which opposes the spin and is usually as large or larger. The real moments on plutonium, and their order, may be quite different, or they may vanish. With five 5f electrons plutonium's real moment is about 1 μB at most, and with six it is zero, so a larger spin here doesn't mean a larger real moment.", "With moments on an open 5f shell, the gap in r²SCAN+rVV10 was typically one to two thirds of HSE06's in our tests, both without spin–orbit coupling, which may narrow them."], "caution": "Some of these results are doubtful; see the notes after them.", "values": {"magnetic_order": "antiferromagnetic", "kind_of_order_is_decided_in_this_method": true, "net_moment_μB_per_formula_unit": 0.0, "site_moments_μB": {"Pu": [4.95, -4.95], "Te2": [0.03, -0.03]}, "with_spin_orbit": {"sizes_of_spin_moments_μB": {"Pu": 4.77}}, "without_it_on_the_same_k_points": {"sizes_of_spin_moments_μB": {"Pu": 4.95}}, "list_of_orders": [{"order": "the ground state's order (spins opposed in all of the Pu–Pu pairs at 4.49 Å, all at 7.64 Å and all at 7.66 Å)", "energy_meV_per_magnetic_atom": -2.9}, {"order": "spins opposed in all of the Pu–Pu pairs at 4.49 Å, none at 7.64 Å and all at 7.66 Å", "energy_meV_per_magnetic_atom": -2.7}, {"order": "spins opposed in all of the Pu–Pu pairs at 4.49 Å, all at 7.64 Å and none at 7.66 Å", "energy_meV_per_magnetic_atom": -2.7}, {"order": "spins opposed in none of the Pu–Pu pairs at 4.49 Å, all at 7.64 Å and none at 7.66 Å", "energy_meV_per_magnetic_atom": -2.0}, {"order": "parallel spins", "energy_meV_per_magnetic_atom": 0}]}, "structure": {"cell": {"a": 7.639, "b": 4.486, "c": 7.662, "beta": 109.13}, "sites": [["Li", "1a", 0, 0, 0], ["Ca", "1f", 0, 0.5, 0.5], ["Ca", "1g", 0.5, 0, 0.5], ["Pu", "1e", 0.5, 0.5, 0], ["Te", "2m", 0.2471, 0, 0.7563], ["Te", "2n", 0.247, 0.5, 0.2442]], "relaxed_in": "r²SCAN+rVV10", "starting_structure": "a calculated one from the Alexandria database"}, "ground_state": {"method": "r²SCAN+rVV10", "program": "dft", "energy_above_hull_meV_per_atom": 30}, "notes_on_the_results": {"notes": ["By their coarse meshes of k-points, the list's energies can be several meV off.", "Spins are opposed in all of the Pu–Pu pairs at 4.49 Å. The spins form alternating (1 1 −1) layers, 3.6 Å apart.", "This is the lowest state found from eight collinear starts. The list's distances and energies, per Pu, are from rougher runs with fewer k-points, on the structure relaxed from parallel spins. With the full k-points, and relaxed only where that promised a gain, this state lies 1.4 meV per Pu below parallel spins. Relaxing this order promised next to no gain, so its structure is the one to which the parallel start relaxed. The list leaves out further states, from −0.8 up."]}}